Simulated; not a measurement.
{"formula": "Y3BiTe2", "space_group": "Immm", "property": "Bader charges", "method": {"name": "r²SCAN+rVV10, with Bader's analysis of the density", "program": "our DFT code", "known_error": "In our tests on over 100 crystals, our DFT code's and VASP's mean charges of an element differed by 0.01 e in the median, and by about 0.3 e at most, in perchlorates, where our DFT code's match a calculation with all the electrons."}, "notes": ["A Bader charge is not an oxidation state: in a salt it's usually smaller, and in an alloy it also counts how the atoms share the space.", "Our own script averages the atoms' charges, and gives any maximum of the density on a bond between two like atoms of a non-metal or metalloid to those atoms.", "Electrons between the atoms, as in an electride, count as an atom's unless the density has a maximum there.", "The values leave out spin–orbit coupling."], "values": {"mean_charges_e": {"Y": 1.66, "Bi": -1.81, "Te": -1.58}, "mean_basin_volumes_Å3": {"Y": 17.3, "Bi": 43.5, "Te": 41.2}}, "structure": {"cell": {"a": 4.393, "b": 6.191, "c": 13.088}, "sites": [["Y", "2a", 0, 0, 0], ["Y", "4i", 0, 0, 0.3333], ["Bi", "2d", 0.5, 0, 0.5], ["Te", "4j", 0.5, 0, 0.1665]], "relaxed_in": "r²SCAN+rVV10", "starting_structure": "a calculated one from the Alexandria database"}, "ground_state": {"method": "r²SCAN+rVV10", "program": "our DFT code", "energy_above_hull_meV_per_atom": 14, "magnetic_order": "none"}, "run_times": {"this_property": ["Our DFT code, r²SCAN+rVV10 single point with Bader charges (6 atoms, 480 k-points): 25 s on 4 vCPUs (AMD EPYC)."]}}